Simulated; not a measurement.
{"formula": "BiSnF5", "space_group": "Cm", "property": "electric field gradients and quadrupole couplings", "method": {"name": "r²SCAN", "program": "dft", "known_error": "In our tests on 74 crystals, 83 quadrupole couplings of various elements lay typically 10% from the measured ones, and within 25% four times in five, though small ones can be far off."}, "notes": ["The gradients are for atoms at rest. Vzz is the tensor's principal value of largest size. A coupling is the size of eQVzz/h, for the isotope's tabulated quadrupole moment Q (Stone, IAEA, INDC(NDS)-0833, 2021, and for Bi arXiv:2503.19488). A site's number counts its element's sites in the structure's order. The gradients are calculated with harder PAW data than usual, which can change the gradients at elements other than Bi by about a tenth.", "Spin–orbit coupling is left out, which can move the gradients at and beside Bi and Sn. In our tests it moved some heavy elements' by next to nothing, and Bi's in Bi₂Se₃ by over half.", "The remaining notes are on the crystal's structure and ground state.", "Without spin–orbit coupling, the gap in r²SCAN of a compound of Pb, Bi or Po can be far wider than the real one, as it is in PbTe and Bi₂Te₃.", "With spin–orbit coupling a gap in r²SCAN is usually too narrow, so it needn't be nearer the real one than the gap without."], "caution": "Some of these results are doubtful; see the notes after them.", "structure": {"cell": {"a": 7.909, "b": 3.826, "c": 7.828, "beta": 113.34}, "sites": [["Bi", "2a", 0, 0, 0], ["Sn", "2a", 0.3661, 0, 0.4793], ["F", "2a", 0.0601, 0, 0.3062], ["F", "2a", 0.2724, 0, 0.9838], ["F", "2a", 0.4879, 0, 0.7815], ["F", "2a", 0.6512, 0, 0.1352], ["F", "2a", 0.7818, 0, 0.5717]], "relaxed_in": "r²SCAN", "starting_structure": "a calculated one from the Alexandria database"}, "values": {"sites": {"Bi": {"Vzz_1e21_V_per_m2": -11.9, "asymmetry": 0.26, "Vzz_axis": "at 46° to its shortest bond (to F)", "isotope": "209Bi", "quadrupole_coupling_size_MHz": 121, "highest_NQR_line_MHz": 20.1}, "Sn": {"Vzz_1e21_V_per_m2": -9.99, "asymmetry": 0.15}, "F1": {"Vzz_1e21_V_per_m2": -8.14, "asymmetry": 0.98}, "F2": {"Vzz_1e21_V_per_m2": 8.0, "asymmetry": 0.39}, "F3": {"Vzz_1e21_V_per_m2": 5.12, "asymmetry": 0.94}, "F4": {"Vzz_1e21_V_per_m2": -7.83, "asymmetry": 0.94}, "F5": {"Vzz_1e21_V_per_m2": 6.33, "asymmetry": 0.91}}}, "ground_state": {"method": "r²SCAN", "program": "dft", "energy_above_hull_meV_per_atom": 67, "magnetic_order": "none"}, "notes_on_the_results": {"notes": ["By Löwdin's projections, Bi's p orbital along the axis of Vzz holds 0.44 electrons, and the two across it 0.41 each on average. These counts move charge from anions to cations, so they compare only between sites with like neighbours, and to about 0.03 electron. In our tests an imbalance of under 0.2 electron followed the gradient poorly.", "Where the asymmetry is near 1, Vzz's sign and axis say little."]}, "run_times": {"this_property": ["r²SCAN single point with electric field gradients (7 atoms, 400 k-points, 800 eV cutoff): 43 s on 4 vCPUs (AMD EPYC).", "r²SCAN single point (7 atoms, 400 k-points): 23 s on 4 vCPUs (AMD EPYC).", "Together these used 4.4 vCPU-minutes."]}}